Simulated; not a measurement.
{"formula": "CaZn2TeO6", "space_group": "R3", "property": "electronic permittivity and Born charges", "method": {"name": "HSE06 perturbation theory, with the ions held, on the structure from r²SCAN", "program": "dft", "known_error": "In our tests of HSE06 on 19 crystals without moments, the electronic permittivity was typically 2% from the measured one, and at worst 35% too low."}, "notes": ["The indices and the reflectance, at normal incidence, hold well below the gap and above the vibrations, and the polarisability is by Clausius and Mossotti's relation. A single permittivity is a mean over directions, and the single index and the reflectance follow from the mean electronic permittivity. The principal indices are listed lowest first, and the birefringence is their spread.", "Tensors have x along a and y in the plane of a and b, and a Born tensor is that of the atom at its site's listed position, with a row for each direction of the field. An element's sites are numbered in the structure's order.", "The structure's stability wasn't tested in HSE06.", "The values leave out spin–orbit coupling.", "The remaining notes are on the crystal's structure and ground state.", "The gap in r²SCAN is typically 20 to 30% too narrow, by our tests."], "values": {"electronic_permittivity": 3.6, "refractive_index": 1.9, "principal_refractive_indices": [1.872, 1.91, 1.91], "birefringence": 0.038, "reflectance_below_the_gap": 0.096, "electronic_polarisability_Å3_per_formula_unit": 13.1, "electronic_permittivity_tensor": [[3.65, 0, 0], [0, 3.65, 0], [0, 0, 3.51]], "born_charges_e": [{"site": "Ca", "mean": 2.58, "tensor": [[2.56, 0.21, 0], [-0.21, 2.56, 0], [0, 0, 2.6]]}, {"site": "Zn1", "mean": 2.23, "tensor": [[2.5, -0.1, 0], [0.1, 2.5, 0], [0, 0, 1.69]]}, {"site": "Zn2", "mean": 2.43, "tensor": [[2.31, -0.15, 0], [0.15, 2.31, 0], [0, 0, 2.68]]}, {"site": "Te", "mean": 4.99, "tensor": [[5.09, 0.17, 0], [-0.17, 5.09, 0], [0, 0, 4.79]]}, {"site": "O1", "mean": -2.07, "tensor": [[-2.01, -0.26, -0.41], [-0.2, -2.28, -0.43], [-0.47, -0.44, -1.91]]}, {"site": "O2", "mean": -2.01, "tensor": [[-2.29, 0.08, 0.3], [0.11, -1.74, 0.21], [0.24, 0.31, -2.0]]}]}, "structure": {"cell": {"a": 5.33, "c": 14.398}, "sites": [["Ca", "3a", 0, 0, 0], ["Zn", "3a", 0, 0, 0.217], ["Zn", "3a", 0, 0, 0.7251], ["Te", "3a", 0, 0, 0.5113], ["O", "9b", 0.0284, 0.3514, 0.1081], ["O", "9b", 0.0636, 0.6894, 0.2626]], "relaxed_in": "r²SCAN", "starting_structure": "a calculated one from the Alexandria database"}, "ground_state": {"method": "r²SCAN", "program": "dft", "energy_above_hull_meV_per_atom": 67, "magnetic_order": "none"}, "run_times": {"this_property": ["HSE06 single point (10 atoms, 50 k-points): 12 s on 16 vCPUs (Intel Xeon).", "HSE06 DFPT permittivity and Born charges with their ground state (10 atoms, 50 k-points, further k-points of its own for the field's response): 44 s on 16 vCPUs (Intel Xeon).", "Together these used 15 vCPU-minutes."]}}